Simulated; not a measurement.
{"property": "adsorption energy", "adsorbate": "butanal", "adsorbate_name": "butanal", "adsorbate_formula": "C4H8O", "surface": "bare Cu₂O(111)", "series": ["Adsorption of aldehydes and ketones on bare Cu₂O(111), changing the groups on the carbonyl", "Adsorption of butanal on bare oxides, changing the oxide"], "definition": "The energy of the slab with one adsorbate, less those of the relaxed clean slab and the free adsorbate, so that a negative one means binding. It has no zero-point, thermal or spin–orbit term.", "method": "Plane-wave PAW DFT, with a dipole correction and Gaussian smearing of 0.01 eV, extrapolated to none. r²SCAN+rVV10 relaxed the slabs at a cutoff of 570 eV with the Γ point. rev-vdW-DF2, RPBE-D3, HSE06-D3 and ωB97M-V are self-consistent single points on those structures, at 510 eV (570 for ωB97M-V). D3 is the dftd3 library's, with zero damping for RPBE and Becke–Johnson damping for HSE06. The free adsorbate is in a box, at Γ, relaxed from a conformer that the learned potential OrbMol chose. The DFT code's cutoffs are the middle of a smooth edge, and its single points have its search for lower electronic states. The slab's runs have no spin, and that with the adsorbate was tested for a magnetic state.", "slab": "The slab was cut from the bulk crystal, with 4 trilayers, of which the lowest 2 are held. Its back is bare and relaxed. Its cell has 32 O and 64 Cu, and one adsorbate on one side, which is 0.81 per nm².", "search": "The learned potential PET-MAD with D3 and another learned potential proposed poses from 240 starts and 48 further moves. DFT took a few steps in 10 trials, and went on to relax 5. The search was for the whole molecule, and didn't look for its reactions, whose products may lie much lower. Starts were put in contact, so a barrier may lie between the gas and a structure here.", "known_errors": "Against 25 measured energies of small molecules on bare MgO, TiO₂ and ZnO, r²SCAN+rVV10 passed our check. It missed them by 0.12 eV on average (20% of their mean), always binding too strongly, and changes between like cases by 0.08 eV (23%). The other methods' errors in the energies were 9% in rev-vdW-DF2, 17% in RPBE-D3, 24% in HSE06-D3 and 19% in ωB97M-V. In 76 adsorptions of molecules on silicon and, less often, its oxide and nitride, mostly weak ones, the mean differences from our values corrected to CCSD(T) were 8% (0.05 eV) for r²SCAN+rVV10, 10% for rev-vdW-DF2, 12% for ωB97M-V, 15% for RPBE-D3 and 17% for HSE06-D3. In 70 random cases, two searches that were at least as thorough as this one differed by over 0.05 eV in five (by up to 1.2 eV, or about 50%), and in a sixth only one of them found a minimum with the molecule whole. So a lower structure is missed in a few per cent or more. In 25 cases, 1.3 to 2 times the area moved the energy by 0.02 eV on average (1%), and 0.19 at most. In 27 cases on nine crystalline faces, a slab half as thick again moved it by 0.01 eV on average (1%) and 0.08 at most, but on rutile TiO₂(110) the thickness moved it by up to 0.3 eV (12%).", "notes": ["This is the stoichiometric face, whose singly bonded Cu have sunk sideways, 1.6 Å from their sites, and move easily. A face without them may be more stable, and wasn't tried.", "Relaxed again without the adsorbate, the slab ended 0.11 eV below its first form in r²SCAN+rVV10, and the energies count from that lower one. The search was then made again on the lowered slab, and its counts are of that second one."], "adsorption_energy_eV": {"r²SCAN+rVV10": -1.33, "rev-vdW-DF2": -1.13, "RPBE-D3": -1.2, "HSE06-D3": -1.35, "ωB97M-V": -1.38}, "agreement": "The 5 functionals agree on the sign. They span 0.25 eV, or 19% of r²SCAN+rVV10's value.", "log10_of_the_desorption_rate_per_s": {"about": "Only an estimate, which takes the binding energy for the barrier. Its prefactor of 1e16 per second is assumed, and could be off by two or three powers of ten. Each 0.1 eV of error in the energy is about another, and r²SCAN+rVV10 mostly binds too strongly, so the true rate is probably higher, and may lie outside the range. A reaction may come first.", "150 °C": {"r²SCAN+rVV10": 0, "range_over_the_functionals": [0, 3]}, "300 °C": {"r²SCAN+rVV10": 4, "range_over_the_functionals": [4, 6]}}, "in_r²SCAN+rVV10": {"geometry": {"about": "A bond here is a distance within 0.4 Å of the sum of two covalent radii, or 0.3 Å with H.", "binding": "Its O is bonded to 1 Cu of the surface.", "bonds_to_the_surface": {"adsorbate O (which had bonds to 1 C) to surface Cu (which had bonds to 1 O)": {"ang": [1.87], "bond_index_ICOBI": [0.29]}}, "height_of_its_lowest_O_over_the_outermost_O_ang": 1.29, "its_most_changed_bonds_free_and_adsorbed_ang": {"C–C": [[1.518, 1.548], [1.499, 1.473], [1.522, 1.521]], "C–O": [[1.204, 1.231]], "C–H": [[1.115, 1.101], [1.099, 1.095], [1.099, 1.095], [1.093, 1.096]]}, "largest_move_in_the_slab_but_for_H_ang": {"Cu": 0.96}, "shortest_distance_to_its_periodic_images_ang": 7.06}, "parts_of_the_energy_eV": {"straining_the_slab": 0.41, "straining_the_adsorbate": 0.11, "joining_the_two_in_those_shapes": -1.85}, "rVV10's_term_within_the_whole_eV": -0.36, "bader_charges_e": {"net_on_the_adsorbate's_atoms": 0.0, "at_its_closest_bonds_before_and_after": {"adsorbate O (which had bonds to 1 C)": [-1.17, -1.19], "surface Cu (which had bonds to 1 O)": [0.33, 0.61]}}, "dipole_of_the_free_adsorbate_debye": 2.65, "shift_of_the_vacuum_level_on_adsorption_eV": -1.05, "other_relaxed_structures": [{"binding": "Its O is bonded to 1 Cu of the surface; 1 of its C is bonded to 1 O of the surface.", "closest_bonds": ["adsorbate O (which had bonds to 1 C) to surface Cu (which had bonds to 1 O), 1.85 Å", "adsorbate C (which had bonds to 1 C, 1 H and 1 O) to surface O (which had bonds to 3 Cu), 1.58 Å"], "energy_from_the_same_zero_eV": -1.08}], "structure": {"about": "In Å, from the slab's nearest atom, with z along the outward normal.", "cell_ang": [[11.965, 0.0, 0.0], [-5.982, 10.362, 0.0], [0.0, 0.0, 30.0]], "adsorbate": ["C 2.67 3.19 2.96", "C 2.32 1.71 2.94", "C 0.79 1.51 3.03", "C 0.46 0.08 2.86", "O 0.11 -0.45 1.81", "H 3.75 3.34 2.85", "H 2.36 3.66 3.90", "H 2.17 3.72 2.14", "H 2.68 1.26 2.00", "H 2.82 1.18 3.75", "H 0.29 2.10 2.25", "H 0.45 1.84 4.02", "H 0.57 -0.59 3.73"], "nearest_atoms_of_the_slab": ["Cu 0.00 0.00 0.00", "O -0.48 3.11 0.51", "Cu 2.90 0.25 -0.27", "O 2.84 2.08 -0.52", "Cu 1.08 2.62 -0.29", "Cu 1.54 -2.25 -0.24", "Cu 4.40 3.01 -0.16", "O 3.02 -1.43 0.40", "O 5.92 3.67 0.56", "Cu -1.96 2.27 -0.07", "Cu 3.55 5.38 -0.39", "Cu -1.72 -2.65 -0.09", "O -0.01 -3.21 -0.50", "O -0.36 0.16 -1.81", "Cu -0.58 4.79 -0.16"]}}, "orbital_levels_from_the_vacuum_eV": {"about": "A thin slab's edges differ from a thick crystal's, and may be those of either face. An empty level within 1.2 eV of the vacuum is left out.", "r²SCAN+rVV10": {"free_adsorbate": {"highest_filled": -6.1, "lowest_empty": -1.57}, "clean_slab_on_the_mesh": {"highest_filled": -5.04, "lowest_empty": -4.18}, "with_the_adsorbate_on_the_mesh": {"highest_filled": -3.99, "lowest_empty": -3.08, "shares_of_those_on_the_adsorbate": [0.0, 0.01]}}, "HSE06": {"free_adsorbate": {"highest_filled": -7.01}, "clean_slab_on_the_mesh": {"highest_filled": -5.63, "lowest_empty": -3.61}, "with_the_adsorbate_on_the_mesh": {"highest_filled": -4.58, "lowest_empty": -2.5, "shares_of_those_on_the_adsorbate": [0.0, 0.02]}}}, "runs_below": "They are those on the slab with its adsorbate, and any that ran out of memory. The references' had like inputs, and are left out with their warnings. The first steps were stopped after six on purpose, which the DFT code can call a failure.", "run_times": ["relaxations with a learned potential, and not DFT, 2 runs (109 atoms): 37 to 52 s each on one shared H100.", "search for poses with the learned potential PET-MAD-S 1.6.0 and D3, 2 runs (109 atoms): 1,217 to 1,239 s each on 16 vCPUs (AMD EPYC, Intel Xeon).", "r²SCAN+rVV10 first steps from several poses in the DFT code, 6 runs (109 atoms): 197 to 495 s each on 8 vCPUs (AMD EPYC).", "r²SCAN+rVV10 relaxation, 9 runs (109 atoms): 58 to 548 s each on 8 vCPUs (AMD EPYC, Intel Xeon).", "r²SCAN+rVV10 single point, 4 runs (109 atoms): 598 to 697 s each on 8 vCPUs (AMD EPYC).", "run in the DFT code that needed more memory, 3 runs: 251 to 1,408 s each on 8 vCPUs (AMD EPYC, Intel Xeon).", "r²SCAN+rVV10 single point, 2 runs (109 atoms): 237 to 421 s each on 16 vCPUs (AMD EPYC, Intel Xeon).", "rev-vdW-DF2 and RPBE single points (109 atoms): 60 s on 8 vCPUs (AMD EPYC).", "HSE06 single point (109 atoms): 1,195 s on 8 vCPUs (Intel Xeon).", "ωB97M-V single point (109 atoms): 1,307 s on 16 vCPUs (AMD EPYC)."]}